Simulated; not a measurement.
{"formula": "SrTiO3", "space_group": "Pm-3m", "property": "point defect", "of": {"defect": "Ti on Sr's site"}, "method": {"name": "r²SCAN supercell at one k-point, searched from several starting structures in PBEsol, relaxed in VASP, given its energies by single points in our DFT code, corrected for its size, and set against HSE06's band edges, with VASP's changes of energy in a larger supercell of 130 atoms", "program": "VASP 6.6.1 for the supercells' structures, with our DFT code for their energies, our DFT code for the band edges and the permittivity, and pydefect 0.10.1 for the correction", "known_error": "This sort of defect wasn't checked systematically, but donors' levels deeper than 0.1 eV were 0.4 eV from measured ones on average, and anion vacancies' 0.6 eV; formation energies were 0.5 eV off for Schottky and Frenkel pairs, nearly all in halides, and a like calculation of neutral oxygen vacancies was 0.8 eV off; those tests had no larger supercell. All those tests but the oxygen vacancies' had VASP's energies for the supercells, and not our DFT code's. The cells weren't relaxed again in our DFT code, which would usually change the energies only slightly. A capture's relaxation and emission peak are more sensitive to that."}, "notes": ["Charges from +2 to 0 were calculated, in a supercell of 60 atoms whose images lie 9.6 Å apart. There, at one mean-value k-point, away from Γ, VASP relaxed ten defect structures with PBEsol, and then, with r²SCAN, the best at each charge that the defect held. A relaxation stops, often at its first step in the second functional, once it is predicted to gain under 4 meV more in the first or 8 meV in the second, and that gain is counted. One that runs out of steps may have up to 50 meV left. The size correction (after Kumagai and Oba) uses a static permittivity taken as over 200. In our DFT code's perturbation theory with r²SCAN a polar vibration is imaginary, at 87i cm⁻¹, so the crystal has no static permittivity of its own, and that vibration is taken as real and very soft.", "Where Ti has a partly filled d or f shell, its levels are less sure, since r²SCAN misplaces such a shell.", "Places off the site weren't searched at a charge of +2, and so small an ion may lie lower at one. Only the nearest neighbours are listed, so longer bonds may be left out. In such a compound of Ti, HSE06's gap may be too wide as well as too narrow, and the levels' depths err with it. The edges' error also passes into the formation energies of charged states, and of those with a shallow or localised carrier.", "The remaining notes are on the crystal's structure and ground state.", "The gap in r²SCAN is typically 20 to 30% too narrow, by our tests."], "caution": "Some of these results are doubtful; see the notes after them.", "values": {"host_band_gap_eV": 3.34, "stable_charges": [2, 1, 0], "further_charges_may_be_stable": true, "transition_levels": [{"charges": "+2/+1", "above_valence_band_eV": 2.72, "below_conduction_band_eV": 0.62, "kind": "electron localised at the defect"}, {"charges": "+1/0", "above_valence_band_eV": null, "below_conduction_band_eV": null}], "formation_energy_with_fermi_level_at_valence_band_top_eV": {"+2": -4.64, "+1": -1.92, "0": null}, "formation_energy_with_fermi_level_in_mid_gap_eV": -1.3, "growth_for_these_energies": {"favours_the_defect": "most", "chemical_potentials_from_elements_at_0_K_eV": {"Ti": -1.4, "Sr": -2.82}, "in_equilibrium_with": ["solid Sr₂Ti₁₃O₂₂ (structure by analogy)", "solid SrTi₁₁O₂₀ from the Materials Project"]}, "opposite_growth": {"chemical_potentials_from_elements_at_0_K_eV": {"Ti": -8.85, "Sr": -5.12}, "in_equilibrium_with": ["O₂ gas at 1000 K and 1 bar", "solid Sr₄Ti₃O₁₀ from the Materials Project"], "adds_to_formation_energy_eV": 5.16}, "unpaired_electrons": {"+2": 0, "+1": 1}, "capture_of_a_carrier": {"charge_before": 1, "captures": "hole", "zero_phonon_line_eV": 2.72, "relaxation_energy_eV": 0.85, "mean_phonon_energy_meV": 68, "huang_rhys_factor": 12.6, "classical_barrier_to_nonradiative_capture_eV": 1.02, "emission_peak_if_radiative_eV": 1.87, "emission_width_at_300_K_eV": 0.61}}, "structure": {"cell": {"a": 3.907}, "sites": [["Sr", "1a", 0, 0, 0], ["Ti", "1b", 0.5, 0.5, 0.5], ["O", "3c", 0, 0.5, 0.5]], "relaxed_in": "r²SCAN", "starting_structure": "a measured one from the Crystallography Open Database"}, "ground_state": {"method": "r²SCAN", "program": "our DFT code", "energy_above_hull_meV_per_atom": 0, "magnetic_order": "none"}, "notes_on_the_results": {"notes": ["The perfect crystal gains by a distortion that a defect or a carrier set off in another calculation, so it is probably unstable at 0 K, and these numbers are for the undistorted form.", "Aligned by the mean electrostatic potential, HSE06's valence-band top lies 0.70 eV below r²SCAN's, and its conduction-band bottom 0.40 eV above r²SCAN's, whose gap is 2.24 eV with the supercell's settings. Unless it is said below, a deep level stays put while those edges move, so its depth changes by that edge's shift.", "The formation energies and levels are from single points in our DFT code with r²SCAN, at the same k-point, on the structures that VASP relaxed: the perfect cell's and the defect's at charges of +2, +1 and 0, and also as the trapped electron distorts it. The elements' energies are our DFT code's too, as the chemical potentials are. The structures, the spins, the orbitals that decide which states count, the band masses, the changes in the larger supercell and the relaxation that follows a capture are VASP's. So are r²SCAN's own gap and band edges above, and the energy by which the perfect crystal traps a carrier, which therefore compares only roughly with the energies here.", "With r²SCAN, VASP also relaxed the states that are stable or nearly so in a larger supercell, of 130 atoms whose images lie 12.4 Å apart, and corrected them likewise. That changed their energies by −0.23 eV at +2, −0.15 eV at +1 and −0.17 eV at +1 with the electron trapped. The results include those changes, while the structures, the relaxation that follows a capture and any other state's energy are the first cell's. Counting from the valence-band top, the first cell alone gave (+2/+1) at 2.66 eV; (+1/0) not settled. A still larger cell might move the formation energy by up to as much again, either way.", "At the level (+2/+1) the electron is localised on a single Ti (one with 5 O neighbours). Its energy is taken from the orbital that it fills, in the distorted cell with that orbital empty, since r²SCAN would spread it out, and moves with the conduction-band bottom from r²SCAN to HSE06. The level (+1/0) isn't given: a further electron may well be held like the one before it, but this method can't show how deeply. It isn't known whether the defect can turn negative.", "At a charge of +2, it has 5 O at 1.86 to 2.01 Å, where Sr had 12 O at 2.76 Å, and lies 1.0 Å off the site. At a charge of +1 the defect has the localised electron. 85% of its orbital is on one Ti. The Ti's 5 bonds to O, of 1.86 to 2.01 Å, lengthen by between 0.00 and 0.15 Å.", "At a charge of +1 the defect can capture a hole from the valence-band top, which frees 2.72 eV. The atoms then move, by 1.5 amu^½ Å in mass-weighted distance, and give 0.85 eV to phonons, so the emission peaks at 1.87 eV. Of that relaxation, 0.38 eV is the correction for the cell's size, mostly for the ions' polarisation beyond it. The motion and its forces are only those within the cell. By the forces that set off that motion, the phonons' mean energy is 68 meV, and so the Huang–Rhys factor is 13. That makes the band 0.57 eV wide at half its height in the cold, and 0.61 eV at 300 K. The two states' parabolas cross 1.0 eV up, which is the classical barrier to capture without light. Any error in HSE06's gap passes into these energies. Stiff modes rule the phonons' mean energy, so the Huang–Rhys factor is a lower bound. The hole is taken from its band's edge, though by this method it first traps itself in this crystal, by perhaps 0.15 eV, which would lower the zero-phonon line by as much. In our tests in GaN, this method's emission peaks were 0.15 to 0.9 eV too low.", "These further numbers aren't settled. A state at a charge of 0 isn't counted, since this method can't put a further, loosely held electron on the same footing as the trapped first one. If it is counted, then by r²SCAN's own states, at +2, +1 and 0, without the trapped one, (+1/0) lies 1.16 eV inside the conduction band. A carrier in a wide orbital is counted from its band edge there, and moves with it from r²SCAN to HSE06. The energy of so spread an electron depends on the cell. At its one k-point, the perfect crystal's lowest empty level lies 0.39 eV above the conduction-band bottom.", "These numbers aren't settled, and are only for information. With the Fermi level at the valence-band top, the formation energy came out at 1.42 eV or less at a charge of 0. A bound isn't a run's energy, but that of the next charge with a weakly bound carrier added.", "O₂ is taken as no richer than at 1000 K and 1 bar, and all else is at 0 K. With the Fermi level less than 2.32 eV above the valence-band top its energy is below zero, so it would form until it had pushed the Fermi level back."]}, "run_times": {"this_property": ["Our DFT code, r²SCAN single point, 6 runs: from 6 s (5 atoms, 128 k-points) to 82 s (60 atoms, 1 k-point, spin-polarised, charged cell) on 4 vCPUs (Intel Xeon), summing to 3.8 min.", "Our DFT code, HSE06 single point (5 atoms, 128 k-points): 5 s on 16 vCPUs (AMD EPYC).", "Our DFT code, r²SCAN single point with band energies, 2 runs (5 atoms, 500 k-points): 4 s (bands at 4 k-points) and 6 s (bands at 22 k-points) on 4 vCPUs.", "Our DFT code, r²SCAN DFPT Γ-point phonons, permittivity and Born charges with their ground state (5 atoms, 256 k-points, 256-point k-mesh for the density and further k-points of its own for the field's response): 16 s on 4 vCPUs (Intel Xeon 6975P-C).", "pydefect, finite-size charge corrections, 14 runs: 1 to 3 s each on 4 vCPUs (AMD EPYC), summing to 32 s.", "Its runs, timed or not, include those on the perfect crystal, and any on an element, but not those behind its hull of competing phases."]}}